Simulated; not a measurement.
{"formula": "Cs5GaBr6", "space_group": "C2/m", "property": "spin–orbit splittings at the band edges", "method": {"name": "r²SCAN with spin–orbit coupling", "program": "dft", "known_error": "In our tests on 11 semiconductors with no atom heavier than tellurium, r²SCAN's split-off energies were typically 5% under the measured ones (in Carrier and Wei, arXiv:cond-mat/0403409), while its gaps are usually too narrow, and its spin splittings have had only one test against measurement (Sakano et al., arXiv:1205.3005)."}, "notes": ["The bands, and so the gap, were made self-consistent with spin–orbit coupling, with no atom moved.", "The crystal has an inversion, which with time reversal keeps every level twofold, so no band's spins are split.", "Coordinates of k are in the reciprocal axes of the conventional cell.", "The remaining notes are on the crystal's structure and ground state.", "The gap of a halide in r²SCAN+rVV10 is typically 25 to 35% too narrow, by our tests."], "values": {"r²SCAN_gap_without_the_coupling_eV": 4.4, "r²SCAN_gap_with_the_coupling_eV": 4.37, "valence_top_at": "zone-boundary point k = (0, 0, 0.5)", "conduction_bottom_at": "zone-boundary point k = (0, 0, 0.5)", "valence_spin_splitting_meV": 0, "valence_spin_splitting_coefficient_α_eV_Å": 0, "conduction_spin_splitting_meV": 0, "conduction_spin_splitting_coefficient_α_eV_Å": 0}, "structure": {"cell": {"a": 8.655, "b": 14.95, "c": 8.624, "beta": 109.61}, "sites": [["Cs", "2a", 0, 0, 0], ["Cs", "4g", 0, 0.3266, 0], ["Cs", "4h", 0, 0.1645, 0.5], ["Ga", "2d", 0, 0.5, 0.5], ["Br", "4i", 0.2739, 0, 0.7405], ["Br", "8j", 0.2304, 0.3461, 0.7324]], "relaxed_in": "r²SCAN+rVV10", "starting_structure": "a calculated one from the Alexandria database"}, "ground_state": {"method": "r²SCAN+rVV10", "program": "dft", "energy_above_hull_meV_per_atom": 103, "magnetic_order": "none"}, "notes_on_the_results": {"notes": ["Without the coupling, neither edge is a threefold level that lies clear of the other bands, so no split-off energy is given."]}, "run_times": {"this_property": ["r²SCAN single point (12 atoms, 3×3×3 k-mesh): 22 s on 4 vCPUs (Intel Xeon).", "r²SCAN single point (12 atoms, 100 k-points): 15 s on 16 vCPUs (Intel Xeon).", "r²SCAN single point with band energies, 2 runs (12 atoms, 3×3×3 k-mesh): 13 s (bands at 51 k-points) and 27 s (bands at 75 k-points) on 16 vCPUs (Intel Xeon).", "r²SCAN single point with band energies (12 atoms, 3×3×3 k-mesh, bands at 17 k-points): 31 s on 4 vCPUs (Intel Xeon).", "r²SCAN+SOC single point with band energies (12 atoms, 3×3×3 k-mesh, with a search for the band edges over many further k-points): 22 s on 16 vCPUs (Intel Xeon).", "Together these used 24 vCPU-minutes."]}}